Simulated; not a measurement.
{"material": "amorphous Al₀.₆Si₀.₄O₀.₃₈N₀.₈₈ on 4H-SiC", "family": "amorphous insulators on GaN and silicon carbide", "design": {"channel": "4H-SiC", "host": "Al", "guest": "Si", "share": 0.4, "nitrogen": 0.7}, "what": "one periodic stack of amorphous Al₀.₆Si₀.₄O₀.₃₈N₀.₈₈ and 4H-SiC(0001), with two interfaces", "formula": "Al33C120H24N55O23Si142", "method": "Quenched from the melt with the learned potential PET-MAD, and partly relaxed in r²SCAN with the channel's inner planes held. The barriers use this stack's line-up, HSE06 edges for the channel, and dielectric-dependent PBE0 edges for the vibrating glass. The channel is two mirrored halves, whose backs are capped with hydrogen and face each other across a gap.", "check_against_measurements": {"summary": "Barriers for holes were compared with 18 photoemission values from three groups, mostly of simple oxides on GaN. A change of insulator within one group's values was 0.63 eV off, against 1.03 eV for predicting no change, but among the metal oxides alone it was hardly better than predicting no change. Barriers for electrons failed the same check (1.6 eV off, no better than no change), and oxynitrides, the interface's own dipole and the other properties are unchecked.", "properties": {"barrier for holes": {"bar": "missed, with an error in a change of 0.63 eV, where 0.5 was allowed and predicting no change gives 1.03", "least_change_taken_as_resolved": "0.65 eV"}}, "failed": {"barrier for electrons": "an error in a change of 1.63 eV, against a bar of 0.50 and 1.60 for predicting no change"}}, "known_limit": "Against 12 measured cases on GaN and SiC, ten of this method's conduction edges were within about 0.8 eV, as often high as low. MgO's was about 3 eV too low, and that of an oxide of Al and Ti 1.5 eV too high. So a change in the barrier for electrons between insulators was no better than predicting none.", "caveats": ["By our own rule, a cell is partly crystallised if its cations' strongest Bragg peak is over half a perfect crystal's. Glassy ones have 0.15 to 0.4 of it, and some lie between.", "The hybrid's gaps of these glasses can miss those of real films by about 2 eV either way. Silica's is 9.9 eV against a measured 8.9 (Afanas'ev and Stesmans, 2000), and MgO's barriers on GaN are 2.3 eV for holes and 0.1 for electrons, against a measured 1.2 and 2.8 (Supardan and colleagues, 2019)."], "quench_ps": 13.8, "partly_crystallised": false, "strongest_bragg_peak_of_the_cations": 0.22, "barriers_ev": {"electrons": 0.421, "holes": 1.411}, "r2scan_gap_at_one_k_point_ev": 2.526, "largest_force_left_ev_angstrom": 0.125, "structure_from_learned_potential": {"lattice_angstrom": [[9.228, 5.328, 0.0], [-9.228, 5.328, 0.0], [0.0, 0.0, 44.723]], "sites_fractional": [["Si", 0.9958, 0.4992, 0.6124], ["Si", 0.1641, 0.8299, 0.6131], ["Si", 0.9987, 0.9955, 0.6126], ["Si", 0.165, 0.3312, 0.6132], ["Si", 0.3266, 0.6607, 0.6131], ["Si", 0.3328, 0.1635, 0.6143], ["Si", 0.4928, 0.499, 0.6133], ["Si", 0.6647, 0.8297, 0.6123], ["Si", 0.4964, 0.9989, 0.6152], ["Si", 0.6626, 0.3301, 0.6144], ["Si", 0.828, 0.662, 0.6138], ["Si", 0.8305, 0.1608, 0.612], ["C", 0.1636, 0.6635, 0.5985], ["C", 0.3319, 0.997, 0.5987], ["C", 0.1658, 0.1644, 0.5995], ["C", 0.3279, 0.4972, 0.5979], ["C", 0.4962, 0.8307, 0.6005], ["C", 0.4975, 0.3325, 0.5996], ["C", 0.6626, 0.6642, 0.5985], ["C", 0.8311, 0.9963, 0.5984], ["C", 0.6642, 0.1631, 0.5997], ["C", 0.8291, 0.4957, 0.5988], ["C", 0.9971, 0.8292, 0.5987], ["C", 0.9958, 0.3298, 0.5993], ["Si", 0.1662, 0.6663, 0.5564], ["Si", 0.3333, 0.9996, 0.5569], ["Si", 0.1672, 0.1663, 0.557], ["Si", 0.3325, 0.4996, 0.5563], ["Si", 0.4989, 0.833, 0.5571], ["Si", 0.4996, 0.3332, 0.5572], ["Si", 0.666, 0.6662, 0.5566], ["Si", 0.833, 0.9992, 0.5562], ["Si", 0.6659, 0.1661, 0.557], ["Si", 0.8323, 0.4991, 0.5568], ["Si", 0.9997, 0.8327, 0.5568], ["Si", 0.9992, 0.3328, 0.5566], ["C", 0.1667, 0.5, 0.5425], ["C", 0.3333, 0.8333, 0.5425], ["C", 0.1667, 1.0, 0.5425], ["C", 0.3333, 0.3333, 0.5425], ["C", 0.5, 0.6667, 0.5425], ["C", 0.5, 0.1667, 0.5425], ["C", 0.6667, 0.5, 0.5425], ["C", 0.8333, 0.8333, 0.5425], ["C", 0.6667, 1.0, 0.5425], ["C", 0.8333, 0.3333, 0.5425], ["C", 0.0, 0.6667, 0.5425], ["C", 0.0, 0.1667, 0.5425], ["Si", 0.1667, 0.5, 0.5002], ["Si", 0.3333, 0.8333, 0.5002], ["Si", 0.1667, 1.0, 0.5002], ["Si", 0.3333, 0.3333, 0.5002], ["Si", 0.5, 0.6667, 0.5002], ["Si", 0.5, 0.1667, 0.5002], ["Si", 0.6667, 0.5, 0.5002], ["Si", 0.8333, 0.8333, 0.5002], ["Si", 0.6667, 1.0, 0.5002], ["Si", 0.8333, 0.3333, 0.5002], ["Si", 0.0, 0.6667, 0.5002], ["Si", 0.0, 0.1667, 0.5002], ["C", 0.1667, 0.6667, 0.4861], ["C", 0.3333, 0.0, 0.4861], ["C", 0.1667, 0.1667, 0.4861], ["C", 0.3333, 0.5, 0.4861], ["C", 0.5, 0.8333, 0.4861], ["C", 0.5, 0.3333, 0.4861], ["C", 0.6667, 0.6667, 0.4861], ["C", 0.8333, 0.0, 0.4861], ["C", 0.6667, 0.1667, 0.4861], ["C", 0.8333, 0.5, 0.4861], ["C", 0.0, 0.8333, 0.4861], ["C", 0.0, 0.3333, 0.4861], ["Si", 0.1667, 0.6667, 0.4438], ["Si", 0.3333, 0.0, 0.4438], ["Si", 0.1667, 0.1667, 0.4438], ["Si", 0.3333, 0.5, 0.4438], ["Si", 0.5, 0.8333, 0.4438], ["Si", 0.5, 0.3333, 0.4438], ["Si", 0.6667, 0.6667, 0.4438], ["Si", 0.8333, 0.0, 0.4438], ["Si", 0.6667, 0.1667, 0.4438], ["Si", 0.8333, 0.5, 0.4438], ["Si", 0.0, 0.8333, 0.4438], ["Si", 0.0, 0.3333, 0.4438], ["C", 1.0, 0.5, 0.4299], ["C", 0.1667, 0.8333, 0.4299], ["C", 0.0, 0.0, 0.4299], ["C", 0.1667, 0.3333, 0.4299], ["C", 0.3333, 0.6667, 0.4299], ["C", 0.3333, 0.1667, 0.4299], ["C", 0.5, 0.5, 0.4299], ["C", 0.6667, 0.8333, 0.4299], ["C", 0.5, 1.0, 0.4299], ["C", 0.6667, 0.3333, 0.4299], ["C", 0.8333, 0.6667, 0.4299], ["C", 0.8333, 0.1667, 0.4299], ["Si", 1.0, 0.5, 0.3876], ["Si", 0.1667, 0.8333, 0.3876], ["Si", 0.0, 0.0, 0.3876], ["Si", 0.1667, 0.3333, 0.3876], ["Si", 0.3333, 0.6667, 0.3876], ["Si", 0.3333, 0.1667, 0.3876], ["Si", 0.5, 0.5, 0.3876], ["Si", 0.6667, 0.8333, 0.3876], ["Si", 0.5, 1.0, 0.3876], ["Si", 0.6667, 0.3333, 0.3876], ["Si", 0.8333, 0.6667, 0.3876], ["Si", 0.8333, 0.1667, 0.3876], ["C", 0.1667, 0.6667, 0.3735], ["C", 0.3333, 0.0, 0.3735], ["C", 0.1667, 0.1667, 0.3735], ["C", 0.3333, 0.5, 0.3735], ["C", 0.5, 0.8333, 0.3735], ["C", 0.5, 0.3333, 0.3735], ["C", 0.6667, 0.6667, 0.3735], ["C", 0.8333, 0.0, 0.3735], ["C", 0.6667, 0.1667, 0.3735], ["C", 0.8333, 0.5, 0.3735], ["C", 0.0, 0.8333, 0.3735], ["C", 0.0, 0.3333, 0.3735], ["H", 0.1667, 0.6667, 0.3495], ["H", 0.3333, 0.0, 0.3495], ["H", 0.1667, 0.1667, 0.3495], ["H", 0.3333, 0.5, 0.3495], ["H", 0.5, 0.8333, 0.3495], ["H", 0.5, 0.3333, 0.3495], ["H", 0.6667, 0.6667, 0.3495], ["H", 0.8333, 0.0, 0.3495], ["H", 0.6667, 0.1667, 0.3495], ["H", 0.8333, 0.5, 0.3495], ["H", 0.0, 0.8333, 0.3495], ["H", 0.0, 0.3333, 0.3495], ["Si", 0.9944, 0.4983, 0.998], ["Si", 0.1699, 0.8469, 0.9978], ["Si", 0.0069, 0.0108, 0.0003], ["Si", 0.1721, 0.3401, 0.0], ["Si", 0.3429, 0.6744, 0.9963], ["Si", 0.3364, 0.1749, 0.9969], ["Si", 0.5116, 0.5101, 0.9995], ["Si", 0.6725, 0.8427, 0.0031], ["Si", 0.5018, 0.0052, 0.9999], ["Si", 0.6689, 0.3433, 0.0004], ["Si", 0.846, 0.6805, 0.0007], ["Si", 0.8368, 0.1752, 0.0021], ["C", 0.1696, 0.6715, 0.0093], ["C", 0.3375, 0.0086, 0.013], ["C", 0.1728, 0.1739, 0.014], ["C", 0.3405, 0.5083, 0.0122], ["C", 0.5015, 0.8382, 0.0142], ["C", 0.5012, 0.3389, 0.0134], ["C", 0.6743, 0.6753, 0.0151], ["C", 0.8391, 0.0092, 0.015], ["C", 0.6692, 0.1741, 0.0137], ["C", 0.8363, 0.5071, 0.0147], ["C", 0.0066, 0.8449, 0.0147], ["C", 0.0048, 0.3391, 0.0142], ["Si", 0.1674, 0.6676, 0.0545], ["Si", 0.3336, 0.0018, 0.0555], ["Si", 0.1682, 0.1675, 0.0561], ["Si", 0.3349, 0.5019, 0.0555], ["Si", 0.499, 0.8333, 0.0563], ["Si", 0.4996, 0.334, 0.0559], ["Si", 0.6679, 0.6675, 0.0567], ["Si", 0.8347, 0.0015, 0.057], ["Si", 0.6668, 0.1681, 0.0563], ["Si", 0.8338, 0.5012, 0.0563], ["Si", 0.0012, 0.8353, 0.0564], ["Si", 0.0009, 0.3344, 0.0564], ["C", 0.1667, 0.5, 0.0703], ["C", 0.3333, 0.8333, 0.0703], ["C", 0.1667, 1.0, 0.0703], ["C", 0.3333, 0.3333, 0.0703], ["C", 0.5, 0.6667, 0.0703], ["C", 0.5, 0.1667, 0.0703], ["C", 0.6667, 0.5, 0.0703], ["C", 0.8333, 0.8333, 0.0703], ["C", 0.6667, 1.0, 0.0703], ["C", 0.8333, 0.3333, 0.0703], ["C", 0.0, 0.6667, 0.0703], ["C", 0.0, 0.1667, 0.0703], ["Si", 0.1667, 0.5, 0.1126], ["Si", 0.3333, 0.8333, 0.1126], ["Si", 0.1667, 1.0, 0.1126], ["Si", 0.3333, 0.3333, 0.1126], ["Si", 0.5, 0.6667, 0.1126], ["Si", 0.5, 0.1667, 0.1126], ["Si", 0.6667, 0.5, 0.1126], ["Si", 0.8333, 0.8333, 0.1126], ["Si", 0.6667, 1.0, 0.1126], ["Si", 0.8333, 0.3333, 0.1126], ["Si", 0.0, 0.6667, 0.1126], ["Si", 0.0, 0.1667, 0.1126], ["C", 0.1667, 0.6667, 0.1267], ["C", 0.3333, 0.0, 0.1267], ["C", 0.1667, 0.1667, 0.1267], ["C", 0.3333, 0.5, 0.1267], ["C", 0.5, 0.8333, 0.1267], ["C", 0.5, 0.3333, 0.1267], ["C", 0.6667, 0.6667, 0.1267], ["C", 0.8333, 0.0, 0.1267], ["C", 0.6667, 0.1667, 0.1267], ["C", 0.8333, 0.5, 0.1267], ["C", 0.0, 0.8333, 0.1267], ["C", 0.0, 0.3333, 0.1267], ["Si", 0.1667, 0.6667, 0.1689], ["Si", 0.3333, 0.0, 0.1689], ["Si", 0.1667, 0.1667, 0.1689], ["Si", 0.3333, 0.5, 0.1689], ["Si", 0.5, 0.8333, 0.1689], ["Si", 0.5, 0.3333, 0.1689], ["Si", 0.6667, 0.6667, 0.1689], ["Si", 0.8333, 0.0, 0.1689], ["Si", 0.6667, 0.1667, 0.1689], ["Si", 0.8333, 0.5, 0.1689], ["Si", 0.0, 0.8333, 0.1689], ["Si", 0.0, 0.3333, 0.1689], ["C", 1.0, 0.5, 0.1829], ["C", 0.1667, 0.8333, 0.1829], ["C", 0.0, 0.0, 0.1829], ["C", 0.1667, 0.3333, 0.1829], ["C", 0.3333, 0.6667, 0.1829], ["C", 0.3333, 0.1667, 0.1829], ["C", 0.5, 0.5, 0.1829], ["C", 0.6667, 0.8333, 0.1829], ["C", 0.5, 1.0, 0.1829], ["C", 0.6667, 0.3333, 0.1829], ["C", 0.8333, 0.6667, 0.1829], ["C", 0.8333, 0.1667, 0.1829], ["Si", 1.0, 0.5, 0.2252], ["Si", 0.1667, 0.8333, 0.2252], ["Si", 0.0, 0.0, 0.2252], ["Si", 0.1667, 0.3333, 0.2252], ["Si", 0.3333, 0.6667, 0.2252], ["Si", 0.3333, 0.1667, 0.2252], ["Si", 0.5, 0.5, 0.2252], ["Si", 0.6667, 0.8333, 0.2252], ["Si", 0.5, 1.0, 0.2252], ["Si", 0.6667, 0.3333, 0.2252], ["Si", 0.8333, 0.6667, 0.2252], ["Si", 0.8333, 0.1667, 0.2252], ["C", 0.1667, 0.6667, 0.2393], ["C", 0.3333, 0.0, 0.2393], ["C", 0.1667, 0.1667, 0.2393], ["C", 0.3333, 0.5, 0.2393], ["C", 0.5, 0.8333, 0.2393], ["C", 0.5, 0.3333, 0.2393], ["C", 0.6667, 0.6667, 0.2393], ["C", 0.8333, 0.0, 0.2393], ["C", 0.6667, 0.1667, 0.2393], ["C", 0.8333, 0.5, 0.2393], ["C", 0.0, 0.8333, 0.2393], ["C", 0.0, 0.3333, 0.2393], ["H", 0.1667, 0.6667, 0.2632], ["H", 0.3333, 0.0, 0.2632], ["H", 0.1667, 0.1667, 0.2632], ["H", 0.3333, 0.5, 0.2632], ["H", 0.5, 0.8333, 0.2632], ["H", 0.5, 0.3333, 0.2632], ["H", 0.6667, 0.6667, 0.2632], ["H", 0.8333, 0.0, 0.2632], ["H", 0.6667, 0.1667, 0.2632], ["H", 0.8333, 0.5, 0.2632], ["H", 0.0, 0.8333, 0.2632], ["H", 0.0, 0.3333, 0.2632], ["Al", 0.8, 0.6456, 0.7293], ["Si", 0.3091, 0.0831, 0.7262], ["Al", 0.502, 0.2467, 0.9352], ["N", 0.3542, 0.7144, 0.8515], ["N", 0.3206, 0.4673, 0.7063], ["N", 0.8343, 0.9837, 0.7032], ["N", 0.7232, 0.555, 0.7695], ["O", 0.4899, 0.3835, 0.8041], ["O", 0.9344, 0.7533, 0.8192], ["O", 0.4996, 0.0057, 0.9636], ["N", 0.0002, 0.5772, 0.8646], ["N", 0.4762, 0.5182, 0.651], ["N", 0.6901, 0.0849, 0.7297], ["Al", 0.2655, 0.3613, 0.7463], ["Al", 0.1421, 0.6085, 0.7783], ["Al", 0.0227, 0.7778, 0.9361], ["Al", 0.3168, 0.3028, 0.8831], ["N", 0.8356, 0.2203, 0.8582], ["N", 0.9765, 0.346, 0.7056], ["O", 0.4628, 0.5377, 0.8645], ["Si", 0.3153, 0.5535, 0.8682], ["N", 0.635, 0.6128, 0.7079], ["Al", 0.8348, 0.7439, 0.7857], ["Si", 0.3425, 0.0379, 0.8481], ["Al", 0.0982, 0.0381, 0.8828], ["O", 0.9577, 0.3717, 0.9082], ["O", 0.4518, 0.8486, 0.9082], ["N", 0.1799, 0.2981, 0.7908], ["Al", 0.8889, 0.1759, 0.7236], ["N", 0.9828, 0.4978, 0.757], ["N", 0.3163, 0.66, 0.654], ["N", 0.3311, 0.224, 0.7495], ["N", 0.3269, 0.1882, 0.9574], ["N", 0.8436, 0.5215, 0.709], ["Al", 0.4951, 0.8343, 0.6666], ["Al", 0.862, 0.4003, 0.8437], ["Si", 0.4987, 0.1661, 0.6666], ["Si", 0.317, 0.481, 0.6679], ["N", 0.6577, 0.8712, 0.8626], ["N", 0.6666, 0.3592, 0.9615], ["O", 0.7438, 0.6486, 0.8635], ["Al", 0.5834, 0.0046, 0.9308], ["N", 0.6394, 0.1862, 0.917], ["N", 0.6835, 0.8596, 0.9644], ["N", 0.283, 0.1392, 0.865], ["O", 0.8539, 0.1501, 0.6508], ["Al", 0.381, 0.9321, 0.7862], ["O", 0.3022, 0.6682, 0.7582], ["N", 0.6558, 0.3161, 0.6531], ["O", 0.7608, 0.5249, 0.9156], ["O", 0.5304, 0.9123, 0.7956], ["Al", 0.1585, 0.9868, 0.6671], ["Si", 0.566, 0.5383, 0.7843], ["N", 0.159, 0.8199, 0.6515], ["N", 0.6344, 0.7032, 0.8044], ["N", 0.1103, 0.5117, 0.8148], ["N", 0.1723, 0.8712, 0.8478], ["O", 0.1606, 0.8741, 0.9628], ["O", 0.4825, 0.3534, 0.9038], ["N", 0.4555, 0.5122, 0.7551], ["N", 0.1459, 0.2072, 0.9082], ["N", 0.4859, 0.1879, 0.7063], ["Si", 0.5624, 0.1285, 0.7352], ["N", 0.1937, 0.7869, 0.7962], ["O", 0.0028, 0.1334, 0.7468], ["N", 0.0045, 0.0388, 0.9609], ["O", 0.1715, 0.3297, 0.9634], ["O", 0.6666, 0.8426, 0.7545], ["Si", 0.8432, 0.9864, 0.6647], ["Si", 0.1702, 0.1923, 0.9459], ["Al", 0.006, 0.0981, 0.7865], ["Si", 0.1541, 0.6707, 0.6666], ["O", 0.7903, 0.0086, 0.9166], ["N", 0.9974, 0.5046, 0.6521], ["Al", 0.8021, 0.4313, 0.7697], ["Si", 0.9927, 0.5078, 0.719], ["Si", 0.2966, 0.7, 0.9256], ["N", 0.1895, 0.3745, 0.8564], ["N", 0.5544, 0.5425, 0.9611], ["N", 0.3372, 0.1447, 0.6522], ["N", 0.9652, 0.8508, 0.8984], ["O", 0.825, 0.1588, 0.9634], ["N", 0.4052, 0.1001, 0.81], ["N", 0.8043, 0.6403, 0.6509], ["N", 0.9929, 0.9906, 0.6512], ["N", 0.5042, 0.0061, 0.6548], ["O", 0.7693, 0.3695, 0.8084], ["Al", 0.777, 0.8514, 0.8957], ["N", 0.1302, 0.6909, 0.9219], ["N", 0.8606, 0.6833, 0.9625], ["Al", 0.811, 0.0451, 0.8431], ["Si", 0.0683, 0.5454, 0.8984], ["N", 0.9132, 0.8158, 0.7497], ["Al", 0.5265, 0.3601, 0.7352], ["Al", 0.8116, 0.4896, 0.6687], ["O", 0.6213, 0.7102, 0.9142], ["Al", 0.6165, 0.6901, 0.8461], ["N", 0.1189, 0.0219, 0.7966], ["Al", 0.5762, 0.2702, 0.8015], ["Al", 0.6488, 0.4774, 0.8844], ["Al", 0.9892, 0.9724, 0.7267], ["Al", 0.6541, 0.6475, 0.667], ["N", 0.1654, 0.349, 0.6514], ["Si", 0.1097, 0.8745, 0.8114], ["N", 0.3855, 0.6848, 0.9568], ["N", 0.1534, 0.6606, 0.7046], ["Al", 0.8158, 0.3248, 0.9394], ["N", 0.6156, 0.2732, 0.7592], ["Si", 0.4805, 0.6028, 0.7209], ["Si", 0.6655, 0.9176, 0.723], ["N", 0.155, 0.0075, 0.7073], ["Si", 0.7115, 0.5354, 0.9497], ["Si", 0.556, 0.6944, 0.9475], ["Si", 0.1614, 0.3913, 0.8189], ["Al", 0.1784, 0.6922, 0.8365], ["Al", 0.0062, 0.2476, 0.8828], ["N", 0.4976, 0.786, 0.7085], ["Si", 0.8376, 0.0122, 0.9516], ["Al", 0.3196, 0.7701, 0.7271], ["O", 0.6846, 0.3602, 0.8622], ["N", 0.3848, 0.9769, 0.7437], ["Al", 0.9553, 0.7339, 0.8637], ["N", 0.6733, 0.8401, 0.6526], ["N", 0.8224, 0.0049, 0.8034], ["N", 0.4898, 0.0241, 0.8617], ["O", 0.9648, 0.0696, 0.8643], ["Si", 0.4888, 0.8669, 0.8683], ["Al", 0.9989, 0.3346, 0.6663], ["Si", 0.6573, 0.8755, 0.79], ["Al", 0.2943, 0.1911, 0.7926], ["N", 0.2425, 0.555, 0.9014], ["O", 0.9557, 0.4538, 0.9633], ["Al", 0.6573, 0.1893, 0.8759]]}, "structure_after_r2scan": {"lattice_angstrom": [[9.228, 5.328, 0.0], [-9.228, 5.328, 0.0], [0.0, 0.0, 44.723]], "sites_fractional": [["Si", 0.9947, 0.4956, 0.6123], ["Si", 0.1635, 0.8259, 0.6129], ["Si", 0.999, 0.993, 0.6124], ["Si", 0.1648, 0.3283, 0.6129], ["Si", 0.3258, 0.657, 0.6129], ["Si", 0.3324, 0.16, 0.6142], ["Si", 0.4925, 0.4962, 0.6132], ["Si", 0.6647, 0.8268, 0.612], ["Si", 0.4958, 0.9953, 0.6149], ["Si", 0.6613, 0.3261, 0.6144], ["Si", 0.8275, 0.6584, 0.6138], ["Si", 0.83, 0.1574, 0.6117], ["C", 0.163, 0.6601, 0.5984], ["C", 0.3313, 0.9941, 0.5987], ["C", 0.1656, 0.162, 0.5994], ["C", 0.3278, 0.4946, 0.5978], ["C", 0.4957, 0.8275, 0.6005], ["C", 0.497, 0.3299, 0.5998], ["C", 0.6627, 0.6617, 0.5985], ["C", 0.8309, 0.9937, 0.5983], ["C", 0.6639, 0.1602, 0.5997], ["C", 0.8286, 0.4928, 0.5989], ["C", 0.9969, 0.8266, 0.5987], ["C", 0.9952, 0.327, 0.5993], ["Si", 0.166, 0.6656, 0.5563], ["Si", 0.3331, 0.999, 0.5569], ["Si", 0.1672, 0.1659, 0.5569], ["Si", 0.3323, 0.499, 0.5562], ["Si", 0.4987, 0.8323, 0.557], ["Si", 0.4994, 0.3328, 0.5572], ["Si", 0.6661, 0.6657, 0.5566], ["Si", 0.8329, 0.9986, 0.5561], ["Si", 0.6659, 0.1655, 0.5569], ["Si", 0.832, 0.4985, 0.5567], ["Si", 0.9995, 0.832, 0.5567], ["Si", 0.9989, 0.3322, 0.5566], ["C", 0.1667, 0.5, 0.5425], ["C", 0.3333, 0.8333, 0.5425], ["C", 0.1667, 1.0, 0.5425], ["C", 0.3333, 0.3333, 0.5425], ["C", 0.5, 0.6667, 0.5425], ["C", 0.5, 0.1667, 0.5425], ["C", 0.6667, 0.5, 0.5425], ["C", 0.8333, 0.8333, 0.5425], ["C", 0.6667, 1.0, 0.5425], ["C", 0.8333, 0.3333, 0.5425], ["C", 0.0, 0.6667, 0.5425], ["C", 0.0, 0.1667, 0.5425], ["Si", 0.1667, 0.5, 0.5002], ["Si", 0.3333, 0.8333, 0.5002], ["Si", 0.1667, 1.0, 0.5002], ["Si", 0.3333, 0.3333, 0.5002], ["Si", 0.5, 0.6667, 0.5002], ["Si", 0.5, 0.1667, 0.5002], ["Si", 0.6667, 0.5, 0.5002], ["Si", 0.8333, 0.8333, 0.5002], ["Si", 0.6667, 1.0, 0.5002], ["Si", 0.8333, 0.3333, 0.5002], ["Si", 0.0, 0.6667, 0.5002], ["Si", 0.0, 0.1667, 0.5002], ["C", 0.1667, 0.6667, 0.4861], ["C", 0.3333, 0.0, 0.4861], ["C", 0.1667, 0.1667, 0.4861], ["C", 0.3333, 0.5, 0.4861], ["C", 0.5, 0.8333, 0.4861], ["C", 0.5, 0.3333, 0.4861], ["C", 0.6667, 0.6667, 0.4861], ["C", 0.8333, 0.0, 0.4861], ["C", 0.6667, 0.1667, 0.4861], ["C", 0.8333, 0.5, 0.4861], ["C", 0.0, 0.8333, 0.4861], ["C", 0.0, 0.3333, 0.4861], ["Si", 0.1667, 0.6667, 0.4438], ["Si", 0.3333, 0.0, 0.4438], ["Si", 0.1667, 0.1667, 0.4438], ["Si", 0.3333, 0.5, 0.4438], ["Si", 0.5, 0.8333, 0.4438], ["Si", 0.5, 0.3333, 0.4438], ["Si", 0.6667, 0.6667, 0.4438], ["Si", 0.8333, 0.0, 0.4438], ["Si", 0.6667, 0.1667, 0.4438], ["Si", 0.8333, 0.5, 0.4438], ["Si", 0.0, 0.8333, 0.4438], ["Si", 0.0, 0.3333, 0.4438], ["C", 1.0, 0.5, 0.4299], ["C", 0.1667, 0.8333, 0.4299], ["C", 0.0, 0.0, 0.4299], ["C", 0.1667, 0.3333, 0.4299], ["C", 0.3333, 0.6667, 0.4299], ["C", 0.3333, 0.1667, 0.4299], ["C", 0.5, 0.5, 0.4299], ["C", 0.6667, 0.8333, 0.4299], ["C", 0.5, 1.0, 0.4299], ["C", 0.6667, 0.3333, 0.4299], ["C", 0.8333, 0.6667, 0.4299], ["C", 0.8333, 0.1667, 0.4299], ["Si", 1.0, 0.5, 0.3876], ["Si", 0.1667, 0.8333, 0.3876], ["Si", 0.0, 0.0, 0.3876], ["Si", 0.1667, 0.3333, 0.3876], ["Si", 0.3333, 0.6667, 0.3876], ["Si", 0.3333, 0.1667, 0.3876], ["Si", 0.5, 0.5, 0.3876], ["Si", 0.6667, 0.8333, 0.3876], ["Si", 0.5, 1.0, 0.3876], ["Si", 0.6667, 0.3333, 0.3876], ["Si", 0.8333, 0.6667, 0.3876], ["Si", 0.8333, 0.1667, 0.3876], ["C", 0.1667, 0.6667, 0.3735], ["C", 0.3333, 0.0, 0.3735], ["C", 0.1667, 0.1667, 0.3735], ["C", 0.3333, 0.5, 0.3735], ["C", 0.5, 0.8333, 0.3735], ["C", 0.5, 0.3333, 0.3735], ["C", 0.6667, 0.6667, 0.3735], ["C", 0.8333, 0.0, 0.3735], ["C", 0.6667, 0.1667, 0.3735], ["C", 0.8333, 0.5, 0.3735], ["C", 0.0, 0.8333, 0.3735], ["C", 0.0, 0.3333, 0.3735], ["H", 0.1667, 0.6667, 0.3495], ["H", 0.3333, 0.0, 0.3495], ["H", 0.1667, 0.1667, 0.3495], ["H", 0.3333, 0.5, 0.3495], ["H", 0.5, 0.8333, 0.3495], ["H", 0.5, 0.3333, 0.3495], ["H", 0.6667, 0.6667, 0.3495], ["H", 0.8333, 0.0, 0.3495], ["H", 0.6667, 0.1667, 0.3495], ["H", 0.8333, 0.5, 0.3495], ["H", 0.0, 0.8333, 0.3495], ["H", 0.0, 0.3333, 0.3495], ["Si", 0.9925, 0.4938, 0.998], ["Si", 0.1675, 0.8413, 0.9978], ["Si", 0.0051, 0.0064, 0.0007], ["Si", 0.1705, 0.3356, 0.9998], ["Si", 0.3407, 0.6695, 0.9965], ["Si", 0.3344, 0.1703, 0.9975], ["Si", 0.5098, 0.5062, 0.9994], ["Si", 0.6694, 0.8405, 0.0025], ["Si", 0.4973, 0.001, 0.0008], ["Si", 0.6672, 0.3386, 0.0005], ["Si", 0.8438, 0.6758, 0.0004], ["Si", 0.8355, 0.1712, 0.0022], ["C", 0.1677, 0.6676, 0.0092], ["C", 0.3338, 0.0043, 0.0135], ["C", 0.171, 0.1706, 0.0142], ["C", 0.3386, 0.504, 0.0122], ["C", 0.4994, 0.835, 0.0142], ["C", 0.5001, 0.3356, 0.0135], ["C", 0.6727, 0.6736, 0.0146], ["C", 0.8369, 0.0053, 0.015], ["C", 0.6677, 0.1699, 0.0137], ["C", 0.8347, 0.5035, 0.0147], ["C", 0.0047, 0.8405, 0.0146], ["C", 0.0038, 0.3355, 0.0141], ["Si", 0.167, 0.6666, 0.0545], ["Si", 0.3327, 0.0008, 0.0558], ["Si", 0.1678, 0.1668, 0.0562], ["Si", 0.3345, 0.5008, 0.0555], ["Si", 0.4987, 0.8325, 0.0563], ["Si", 0.4994, 0.3334, 0.0559], ["Si", 0.6678, 0.6674, 0.0565], ["Si", 0.8342, 0.0006, 0.057], ["Si", 0.6667, 0.1675, 0.0564], ["Si", 0.8335, 0.5005, 0.0563], ["Si", 0.0008, 0.8345, 0.0564], ["Si", 0.0007, 0.3336, 0.0563], ["C", 0.1667, 0.5, 0.0703], ["C", 0.3333, 0.8333, 0.0703], ["C", 0.1667, 1.0, 0.0703], ["C", 0.3333, 0.3333, 0.0703], ["C", 0.5, 0.6667, 0.0703], ["C", 0.5, 0.1667, 0.0703], ["C", 0.6667, 0.5, 0.0703], ["C", 0.8333, 0.8333, 0.0703], ["C", 0.6667, 1.0, 0.0703], ["C", 0.8333, 0.3333, 0.0703], ["C", 0.0, 0.6667, 0.0703], ["C", 0.0, 0.1667, 0.0703], ["Si", 0.1667, 0.5, 0.1126], ["Si", 0.3333, 0.8333, 0.1126], ["Si", 0.1667, 1.0, 0.1126], ["Si", 0.3333, 0.3333, 0.1126], ["Si", 0.5, 0.6667, 0.1126], ["Si", 0.5, 0.1667, 0.1126], ["Si", 0.6667, 0.5, 0.1126], ["Si", 0.8333, 0.8333, 0.1126], ["Si", 0.6667, 1.0, 0.1126], ["Si", 0.8333, 0.3333, 0.1126], ["Si", 0.0, 0.6667, 0.1126], ["Si", 0.0, 0.1667, 0.1126], ["C", 0.1667, 0.6667, 0.1267], ["C", 0.3333, 0.0, 0.1267], ["C", 0.1667, 0.1667, 0.1267], ["C", 0.3333, 0.5, 0.1267], ["C", 0.5, 0.8333, 0.1267], ["C", 0.5, 0.3333, 0.1267], ["C", 0.6667, 0.6667, 0.1267], ["C", 0.8333, 0.0, 0.1267], ["C", 0.6667, 0.1667, 0.1267], ["C", 0.8333, 0.5, 0.1267], ["C", 0.0, 0.8333, 0.1267], ["C", 0.0, 0.3333, 0.1267], ["Si", 0.1667, 0.6667, 0.1689], ["Si", 0.3333, 0.0, 0.1689], ["Si", 0.1667, 0.1667, 0.1689], ["Si", 0.3333, 0.5, 0.1689], ["Si", 0.5, 0.8333, 0.1689], ["Si", 0.5, 0.3333, 0.1689], ["Si", 0.6667, 0.6667, 0.1689], ["Si", 0.8333, 0.0, 0.1689], ["Si", 0.6667, 0.1667, 0.1689], ["Si", 0.8333, 0.5, 0.1689], ["Si", 0.0, 0.8333, 0.1689], ["Si", 0.0, 0.3333, 0.1689], ["C", 1.0, 0.5, 0.1829], ["C", 0.1667, 0.8333, 0.1829], ["C", 0.0, 0.0, 0.1829], ["C", 0.1667, 0.3333, 0.1829], ["C", 0.3333, 0.6667, 0.1829], ["C", 0.3333, 0.1667, 0.1829], ["C", 0.5, 0.5, 0.1829], ["C", 0.6667, 0.8333, 0.1829], ["C", 0.5, 1.0, 0.1829], ["C", 0.6667, 0.3333, 0.1829], ["C", 0.8333, 0.6667, 0.1829], ["C", 0.8333, 0.1667, 0.1829], ["Si", 1.0, 0.5, 0.2252], ["Si", 0.1667, 0.8333, 0.2252], ["Si", 0.0, 0.0, 0.2252], ["Si", 0.1667, 0.3333, 0.2252], ["Si", 0.3333, 0.6667, 0.2252], ["Si", 0.3333, 0.1667, 0.2252], ["Si", 0.5, 0.5, 0.2252], ["Si", 0.6667, 0.8333, 0.2252], ["Si", 0.5, 1.0, 0.2252], ["Si", 0.6667, 0.3333, 0.2252], ["Si", 0.8333, 0.6667, 0.2252], ["Si", 0.8333, 0.1667, 0.2252], ["C", 0.1667, 0.6667, 0.2393], ["C", 0.3333, 0.0, 0.2393], ["C", 0.1667, 0.1667, 0.2393], ["C", 0.3333, 0.5, 0.2393], ["C", 0.5, 0.8333, 0.2393], ["C", 0.5, 0.3333, 0.2393], ["C", 0.6667, 0.6667, 0.2393], ["C", 0.8333, 0.0, 0.2393], ["C", 0.6667, 0.1667, 0.2393], ["C", 0.8333, 0.5, 0.2393], ["C", 0.0, 0.8333, 0.2393], ["C", 0.0, 0.3333, 0.2393], ["H", 0.1667, 0.6667, 0.2632], ["H", 0.3333, 0.0, 0.2632], ["H", 0.1667, 0.1667, 0.2632], ["H", 0.3333, 0.5, 0.2632], ["H", 0.5, 0.8333, 0.2632], ["H", 0.5, 0.3333, 0.2632], ["H", 0.6667, 0.6667, 0.2632], ["H", 0.8333, 0.0, 0.2632], ["H", 0.6667, 0.1667, 0.2632], ["H", 0.8333, 0.5, 0.2632], ["H", 0.0, 0.8333, 0.2632], ["H", 0.0, 0.3333, 0.2632], ["Al", 0.7982, 0.6338, 0.7295], ["Si", 0.3057, 0.0658, 0.7263], ["Al", 0.4988, 0.2313, 0.9358], ["N", 0.3528, 0.6965, 0.8522], ["N", 0.3199, 0.4573, 0.7062], ["N", 0.8339, 0.9731, 0.7031], ["N", 0.7249, 0.5418, 0.7697], ["O", 0.4892, 0.3672, 0.8039], ["O", 0.9329, 0.7357, 0.819], ["O", 0.4861, 0.9992, 0.9647], ["N", 0.9967, 0.556, 0.8644], ["N", 0.4769, 0.5172, 0.651], ["N", 0.6892, 0.0721, 0.7295], ["Al", 0.2615, 0.3431, 0.7462], ["Al", 0.1446, 0.5918, 0.7779], ["Al", 0.0196, 0.7619, 0.9358], ["Al", 0.3136, 0.2833, 0.8836], ["N", 0.8327, 0.2014, 0.8589], ["N", 0.9752, 0.3343, 0.7053], ["O", 0.4616, 0.522, 0.8648], ["Si", 0.3122, 0.5347, 0.8685], ["N", 0.638, 0.6103, 0.7078], ["Al", 0.8336, 0.7284, 0.7858], ["Si", 0.3404, 0.019, 0.8484], ["Al", 0.0964, 0.0199, 0.8831], ["O", 0.9534, 0.3542, 0.909], ["O", 0.4481, 0.8322, 0.9085], ["N", 0.1799, 0.2812, 0.7908], ["Al", 0.8889, 0.1645, 0.7235], ["N", 0.9819, 0.481, 0.7571], ["N", 0.3144, 0.6539, 0.654], ["N", 0.3252, 0.2042, 0.7497], ["N", 0.325, 0.1801, 0.958], ["N", 0.8418, 0.5095, 0.7091], ["Al", 0.4942, 0.8278, 0.6663], ["Al", 0.8534, 0.379, 0.8447], ["Si", 0.4978, 0.1585, 0.6665], ["Si", 0.3167, 0.4766, 0.6677], ["N", 0.6569, 0.8551, 0.8626], ["N", 0.6637, 0.3504, 0.9614], ["O", 0.7414, 0.6261, 0.8625], ["Al", 0.5687, 0.985, 0.9333], ["N", 0.6343, 0.1673, 0.9181], ["N", 0.6768, 0.8616, 0.9629], ["N", 0.2812, 0.1183, 0.8662], ["O", 0.8541, 0.1443, 0.6507], ["Al", 0.3801, 0.9162, 0.7862], ["O", 0.3026, 0.6506, 0.7574], ["N", 0.6541, 0.3101, 0.6533], ["O", 0.7568, 0.513, 0.9152], ["O", 0.5268, 0.8928, 0.7961], ["Al", 0.1579, 0.9799, 0.6668], ["Si", 0.5662, 0.522, 0.7841], ["N", 0.1584, 0.8136, 0.6515], ["N", 0.6338, 0.6878, 0.8042], ["N", 0.1205, 0.4997, 0.8143], ["N", 0.171, 0.8511, 0.8477], ["O", 0.1559, 0.8623, 0.9625], ["O", 0.4796, 0.3373, 0.9042], ["N", 0.4564, 0.4917, 0.7543], ["N", 0.1434, 0.1907, 0.9084], ["N", 0.4832, 0.1743, 0.7066], ["Si", 0.5611, 0.1143, 0.7353], ["N", 0.1929, 0.77, 0.7958], ["O", 0.0048, 0.1224, 0.7466], ["N", 0.0033, 0.0334, 0.9616], ["O", 0.1707, 0.322, 0.9632], ["O", 0.6615, 0.8292, 0.7544], ["Si", 0.8434, 0.9808, 0.6644], ["Si", 0.1688, 0.1828, 0.9463], ["Al", 0.0042, 0.0799, 0.7862], ["Si", 0.152, 0.6636, 0.6666], ["O", 0.8106, 0.0093, 0.9154], ["N", 0.9958, 0.499, 0.6521], ["Al", 0.8009, 0.416, 0.7699], ["Si", 0.9906, 0.4951, 0.7191], ["Si", 0.2918, 0.6826, 0.9256], ["N", 0.1875, 0.3557, 0.8568], ["N", 0.5536, 0.5374, 0.9609], ["N", 0.3367, 0.139, 0.6524], ["N", 0.9637, 0.8329, 0.8981], ["O", 0.8249, 0.1541, 0.9632], ["N", 0.4037, 0.0833, 0.8102], ["N", 0.8037, 0.6346, 0.6511], ["N", 0.9938, 0.9869, 0.6511], ["N", 0.5031, 0.9999, 0.6547], ["O", 0.7676, 0.3537, 0.8089], ["Al", 0.7832, 0.8469, 0.8955], ["N", 0.1263, 0.6747, 0.9215], ["N", 0.8565, 0.6743, 0.962], ["Al", 0.8087, 0.0284, 0.8429], ["Si", 0.0644, 0.5266, 0.8985], ["N", 0.9114, 0.8049, 0.7501], ["Al", 0.5191, 0.3405, 0.7358], ["Al", 0.8105, 0.4832, 0.6687], ["O", 0.6262, 0.7064, 0.9141], ["Al", 0.616, 0.6726, 0.8463], ["N", 0.117, 0.0049, 0.7975], ["Al", 0.5745, 0.2531, 0.8018], ["Al", 0.6452, 0.4594, 0.8841], ["Al", 0.9871, 0.9588, 0.7263], ["Al", 0.655, 0.6446, 0.6669], ["N", 0.1653, 0.3453, 0.6511], ["Si", 0.1081, 0.8557, 0.8114], ["N", 0.384, 0.6775, 0.9569], ["N", 0.1514, 0.6493, 0.7045], ["Al", 0.8126, 0.3105, 0.9404], ["N", 0.6137, 0.2575, 0.7596], ["Si", 0.4802, 0.5908, 0.7209], ["Si", 0.6641, 0.9046, 0.7228], ["N", 0.1526, 0.9918, 0.7072], ["Si", 0.708, 0.5257, 0.9492], ["Si", 0.5559, 0.6886, 0.9469], ["Si", 0.1613, 0.3732, 0.8191], ["Al", 0.1785, 0.6744, 0.8362], ["Al", 0.9977, 0.2229, 0.8841], ["N", 0.4962, 0.7754, 0.7081], ["Si", 0.8399, 0.0093, 0.951], ["Al", 0.3189, 0.7559, 0.7269], ["O", 0.6789, 0.3383, 0.8631], ["N", 0.3837, 0.961, 0.7436], ["Al", 0.9534, 0.7144, 0.8638], ["N", 0.6739, 0.8364, 0.6524], ["N", 0.8205, 0.9908, 0.8031], ["N", 0.4882, 0.0055, 0.8618], ["O", 0.9598, 0.0467, 0.8646], ["Si", 0.4874, 0.8489, 0.8685], ["Al", 0.9984, 0.3287, 0.666], ["Si", 0.6556, 0.8594, 0.79], ["Al", 0.2915, 0.1731, 0.7926], ["N", 0.2391, 0.5371, 0.9019], ["O", 0.9516, 0.4458, 0.9635], ["Al", 0.6532, 0.1687, 0.877]]}, "definitions": "The barrier for holes is the channel's valence edge less the insulator's, and that for electrons is the insulator's conduction edge less the channel's. By our own rule, the glass's valence edge passes over one filled level for every 20 anions, which in oxides usually puts it 0.2 to 0.7 eV under the highest, and with nitrogen can put it further. Its conduction edge passes over up to as many empty levels that are spread over fewer than ten atoms.", "run_times": ["r²SCAN and HSE06 on the channel's crystal (8 atoms): 8 s on 16 vCPUs (Intel Xeon).", "melt, quench and vibrations of the glass with PET-MAD, 6 runs (131 atoms): 1,250 to 4,583 s each on 4 vCPUs (AMD EPYC, Intel Xeon).", "r²SCAN relaxation of the glass in the DFT code, 6 runs (131 atoms): 103 to 404 s each on 16 vCPUs (AMD EPYC, Intel Xeon).", "levels of the glass in the DFT code, once with HSE06 and twice with dielectric-dependent PBE0, 6 runs (131 atoms): 139 to 274 s each on 16 vCPUs (AMD EPYC).", "melt and quench of the insulator on the channel with PET-MAD, 10 runs (301 atoms): 587 to 1,867 s each on 16 vCPUs (AMD EPYC, Intel Xeon).", "r²SCAN relaxation of the stack in the DFT code, 10 runs (397 atoms): 137 to 647 s each on 16 vCPUs (Intel Xeon)."]}